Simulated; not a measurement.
{"formula": "Be2SeS", "space_group": "P-4m2", "property": "dielectric response", "method": {"name": "r²SCAN perturbation theory, at 0 K", "program": "dft", "known_error": "In our tests against measurements, in r²SCAN, electronic permittivities of main-group and closed-shell compounds were typically 4% too high (65 crystals), and static ones under 20 were 4% off (85, mostly measured at room temperature)."}, "notes": ["The indices and the reflectance, at normal incidence, hold well below the gap and above the vibrations, and the polarisability is by Clausius and Mossotti's relation. A single permittivity is a mean over directions, and the single index and the reflectance follow from the mean electronic permittivity. The principal indices are listed lowest first, and the birefringence is their spread.", "Tensors have x along a and y in the plane of a and b, and a Born tensor is that of the atom at its site's listed position, with a row for each direction of the field.", "The listed frequencies are harmonic, at Γ and transverse, with each degenerate set given once. Stability away from Γ wasn't calculated.", "The static permittivity is for a cell that keeps its shape, so it leaves out any part from a piezoelectric strain.", "The remaining notes are on the crystal's structure and ground state.", "The gap in r²SCAN is typically 20 to 30% too narrow, by our tests."], "caution": "Some of these results are doubtful; see the notes after them.", "values": {"static_permittivity": 7.32, "electronic_permittivity": 5.27, "ionic_permittivity": 2.06, "refractive_index": 2.29, "principal_refractive_indices": [2.295, 2.295, 2.295], "birefringence": 0.001, "reflectance_below_the_gap": 0.154, "electronic_polarisability_Å3_per_formula_unit": 8.84, "static_permittivity_tensor": [[7.33, 0, 0], [0, 7.33, 0], [0, 0, 7.31]], "electronic_permittivity_tensor": [[5.27, 0, 0], [0, 5.27, 0], [0, 0, 5.27]], "born_charges_e": [{"site": "Be", "mean": 1.65, "tensor": [[1.68, 0, 0], [0, 1.61, 0], [0, 0, 1.66]]}, {"site": "Se", "mean": -1.52, "tensor": [[-1.48, 0, 0], [0, -1.48, 0], [0, 0, -1.6]]}, {"site": "S", "mean": -1.78, "tensor": [[-1.81, 0, 0], [0, -1.81, 0], [0, 0, -1.71]]}], "infrared_active_frequencies_cm-1": [194, 299, 470, 528, 530], "permittivity_that_each_adds": [0.0, 0.0, 0.04, 1.33, 0.68], "other_optical_frequencies_cm-1": [634], "highest_polar_longitudinal_frequency_cm-1": 624}, "structure": {"cell": {"a": 3.547, "c": 5.013}, "sites": [["Be", "2g", 0, 0.5, 0.2634], ["Se", "1a", 0, 0, 0], ["S", "1c", 0.5, 0.5, 0.5]], "relaxed_in": "r²SCAN", "starting_structure": "a calculated one, made by putting other elements into a structure from the Materials Project or the Crystallography Open Database and relaxing it with the learned potential PET-OMat"}, "ground_state": {"method": "r²SCAN", "program": "dft", "energy_above_hull_meV_per_atom": 16, "magnetic_order": "none"}, "notes_on_the_results": {"notes": ["The k-mesh may be coarse for the vibrations. It wasn't refined further, since a small error in their forces would change the static permittivity by under 4%.", "Of the 2.06 that the ions add to the mean permittivity, 1.33 comes from the vibration at 528 cm⁻¹ (kinetic energy 84% Be and 11% S) and 0.68 from that at 530 cm⁻¹ (82% Be and 15% S). The polar vibrations' mean frequency, weighted by what each adds and taken over inverse squares, is 529 cm⁻¹.", "The lowest optical vibration's kinetic energy is 53% S, 31% Se and 16% Be, and the highest one's 100% Be.", "The remaining notes are on the crystal's structure and ground state.", "Another structure of this formula, one from Alexandria in space group I-42d, lies 6 meV per atom below the crystal."]}, "run_times": {"this_property": ["r²SCAN DFPT Γ-point phonons, permittivity and Born charges with their ground state (4 atoms, 150 k-points, further k-points of its own for the field's response): 19 s on 4 vCPUs (Intel Xeon 6975P-C)."]}}